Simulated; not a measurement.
{"material": "amorphous SiO₂/largely crystalline HfO₂ with an oxide layer of 50% La and 50% Pa", "family": "dipole layers between amorphous silica and largely crystalline hafnia", "design": {"dopant": "La", "codopant": "Pa", "share": 50}, "added_cations_1e14_per_cm2": {"La": 3.63, "Pa": 3.63}, "method": "Learned potentials made this structure. NEP89 quenched the two films, and PET-MAD relaxed them, and then, with every mass set to 25 u, melted the middle of the stack at 5000 K, held it at 3200 K for 4.5 ps, cooled it to 1400 K in 9 ps and then to 100 K, and relaxed it. r²SCAN at 500 eV (PAW, Γ point, dipole correction) then relaxed it for up to 12 steps, towards 0.12 eV/Å. Atoms tagged 0 stayed where the potentials put them, and those tagged 2 moved as one body. The undoped stacks' and crystalline oxides' values were calculated beforehand in the DFT code, with the same PAW files. A threshold shift is the vacuum step of a blank, which is the same stack with a layer of HfO₂, less this stack's.", "check_against_measurements": "This method missed its check: for six elements, differences between mean shifts were 0.32 V off, where 0.25 was allowed and predicting no change gives 0.44. That supports a large change's direction, and not its size. The other quantities are unchecked. No measured shift was compared for Pa.", "limits": "There is no silicon channel, gate metal or fixed charge, and the layer was put at the interface by hand. The potentials have no explicit long-range electrostatics. PET-MAD's energies favour large dipoles more than r²SCAN's do, so it probably exaggerates differences between layers. The slab's free faces can set its gap. The melt's height is fixed by an assumed volume for each oxide, which the added thickness mostly repeats.", "note": "This is one small glass. Its step scatters from glass to glass by 0.6 to 1.2 V, depending on the layer, so only the mean of many is a prediction. A state's shares are as the DFT code divides it among the atoms, and another division would give other shares.", "zero_of_the_shifts": "The blank only adds HfO₂ to HfO₂, which should shift nothing, yet its vacuum step lies 0.26 ± 0.05 V from that of the stack with no layer, for an unknown cause. So the zero of these shifts is unsure by about that much, and those from the blank were mostly more negative than the measured ones.", "threshold_shift_of_all_cells_V": {"mean": -0.387, "standard_error": 0.07, "cells": 128, "mean_from_the_stack_with_no_layer": -0.122}, "r2SCAN": {"vacuum_step_hafnia_less_silica_eV": -0.472, "slab_gap_eV": 2.917, "highest_filled_state_shares": {"O": 0.96, "Si": 0.0, "Hf": 0.04, "Pa": 0.0, "La": 0.0}, "lowest_empty_state_shares": {"O": 0.09, "Si": 0.0, "Hf": 0.0, "Pa": 0.9, "La": 0.0}, "threshold_shift_V": -1.456, "largest_force_left_eV_per_angstrom": 0.091, "dopants": {"La": {"effective_coordination_number": 6.09, "oxygen_bond_angstrom": 2.476, "share_of_its_oxygens_on_Si": 0.4, "share_of_its_oxygens_on_Hf": 0.6}, "Pa": {"effective_coordination_number": 5.21, "oxygen_bond_angstrom": 2.169, "share_of_its_oxygens_on_Si": 0.28, "share_of_its_oxygens_on_Hf": 0.39}}, "Si_O_Si_bridges": 41, "oxygens_on_one_Si": 14, "O_O_bonds": 0}, "structure_from_the_learned_potentials": {"cell_angstrom": [10.5, 10.5, 30.0], "elements": "O O O O Si O O Si Si Si O O Si O O O O Si Si O O O O O Si Si O Si O O O O O Si Si Si O Si Si Si Si O O O O O O Si O O O O O O O O O O Si Si Si O O Si O O Si O O O Si O O O O O Hf O O Hf O O O O Hf O O O O O O O Hf O Hf O Hf O O Hf O O Hf Hf Hf Hf O Hf Hf O O Hf O O Hf O O O O O O Hf Hf O Hf O O O O O Hf Hf Hf O O Hf O Hf O O Hf O O O O O O Pa O Pa La Pa O La La O O O Pa O O O O La O O O O", "tags": "101101000001100010010001011001010111111110001101100101011110111010010001211112222122122111112211122211121112211212122121211121121212222212211222111111111111111111111111", "positions_angstrom": [[2.271, 5.741, 10.526], [8.428, 9.501, 7.561], [1.32, 2.606, 9.676], [7.987, 3.385, 13.62], [6.46, 1.243, 6.084], [0.404, 7.242, 13.231], [7.334, 5.438, 5.801], [0.918, 10.482, 6.598], [5.293, 10.36, 8.329], [8.407, 6.592, 6.26], [3.147, 2.494, 6.167], [8.646, 5.847, 12.9], [8.06, 9.141, 11.021], [2.041, 4.934, 6.138], [6.105, 4.55, 8.051], [6.341, 0.931, 7.677], [5.472, 0.14, 9.942], [0.314, 2.493, 8.411], [7.405, 8.448, 8.256], [3.223, 9.045, 9.603], [0.814, 1.424, 7.321], [8.409, 8.034, 5.429], [5.873, 8.886, 7.868], [4.801, 5.214, 10.282], [0.693, 5.272, 7.005], [5.769, 1.616, 10.642], [4.849, 1.633, 11.98], [3.574, 0.929, 6.212], [9.287, 2.164, 8.804], [3.472, 3.992, 12.146], [3.861, 0.274, 7.688], [8.856, 0.15, 13.926], [2.281, 0.068, 5.7], [1.656, 9.298, 9.313], [6.64, 1.372, 17.193], [7.944, 4.953, 14.061], [9.071, 8.246, 11.887], [0.999, 6.456, 9.849], [8.833, 1.497, 10.269], [9.764, 6.769, 12.193], [1.094, 1.537, 10.885], [7.872, 6.982, 7.752], [10.147, 10.115, 5.65], [5.003, 0.852, 5.414], [3.904, 6.626, 12.37], [0.9, 8.051, 10.015], [0.218, 3.897, 7.67], [3.539, 2.454, 12.59], [10.038, 1.804, 11.339], [9.927, 5.966, 6.234], [1.153, 6.205, 8.233], [6.846, 9.538, 12.025], [7.592, 0.254, 5.424], [6.168, 0.667, 14.419], [3.555, 4.084, 8.178], [7.348, 1.961, 10.773], [6.509, 5.438, 14.552], [5.094, 2.659, 9.653], [3.593, 5.408, 11.377], [6.264, 4.364, 6.419], [9.856, 4.114, 16.332], [1.191, 0.088, 10.204], [10.223, 6.02, 10.799], [4.898, 4.13, 9.092], [2.195, 1.701, 12.045], [6.743, 2.852, 5.97], [3.355, 4.049, 6.552], [9.725, 4.402, 17.918], [0.94, 9.397, 7.802], [4.732, 4.597, 5.864], [8.635, 9.6, 5.951], [7.375, 8.273, 9.855], [4.521, 9.48, 22.77], [4.394, 9.878, 19.387], [9.529, 7.197, 17.785], [2.061, 2.569, 18.835], [8.002, 1.803, 14.773], [7.29, 0.733, 24.53], [1.992, 9.478, 22.564], [0.75, 2.48, 24.152], [7.29, 7.736, 24.542], [2.162, 5.359, 18.171], [7.29, 4.228, 24.536], [4.847, 4.234, 24.579], [2.635, 9.52, 20.263], [4.847, 7.728, 24.581], [4.526, 2.482, 22.765], [7.662, 0.264, 16.525], [8.176, 0.665, 21.036], [8.548, 4.431, 20.909], [3.117, 4.132, 20.883], [5.078, 0.956, 17.159], [5.995, 2.48, 24.159], [9.769, 9.479, 22.773], [1.266, 2.929, 20.601], [9.561, 2.512, 16.009], [7.941, 2.535, 20.372], [4.848, 0.732, 24.581], [7.241, 5.988, 22.581], [5.994, 9.48, 24.162], [0.709, 7.103, 19.655], [1.177, 9.835, 18.922], [8.231, 8.612, 17.129], [0.745, 5.98, 24.155], [9.579, 5.808, 19.466], [0.945, 8.074, 17.826], [10.226, 9.484, 16.727], [3.407, 7.73, 23.05], [5.99, 5.981, 24.162], [0.65, 4.759, 20.392], [8.431, 8.318, 15.071], [8.654, 7.732, 23.063], [9.99, 2.207, 19.845], [7.24, 9.482, 22.577], [6.403, 5.657, 20.498], [4.524, 5.982, 22.762], [10.102, 4.234, 24.583], [8.356, 9.654, 18.778], [2.043, 7.733, 24.528], [7.515, 5.761, 18.922], [9.77, 5.984, 22.769], [2.456, 5.993, 20.09], [7.676, 9.178, 20.519], [2.939, 0.9, 20.941], [3.41, 4.231, 23.047], [8.734, 7.588, 20.916], [3.811, 9.151, 16.2], [1.997, 2.483, 22.564], [6.094, 3.664, 20.391], [2.043, 4.227, 24.521], [4.881, 8.018, 18.69], [3.412, 0.73, 23.047], [8.658, 4.232, 23.062], [10.103, 0.732, 24.581], [9.773, 2.484, 22.769], [0.749, 9.478, 24.154], [8.803, 5.044, 15.502], [8.66, 0.731, 23.059], [2.043, 0.728, 24.518], [3.239, 7.718, 20.991], [7.053, 9.452, 14.044], [1.994, 5.987, 22.568], [10.101, 7.728, 24.586], [7.246, 2.486, 22.575], [8.738, 10.381, 10.252], [1.353, 0.051, 14.739], [2.872, 7.851, 18.516], [0.094, 9.072, 14.534], [4.531, 3.659, 17.64], [3.702, 0.509, 15.403], [4.459, 2.131, 19.518], [2.684, 3.935, 16.851], [3.614, 2.327, 14.186], [4.387, 8.824, 11.592], [6.282, 5.161, 16.791], [1.474, 7.721, 15.793], [2.374, 1.659, 16.535], [4.708, 6.042, 19.381], [3.521, 7.458, 14.724], [3.017, 9.053, 13.469], [6.323, 7.825, 17.269], [6.141, 7.939, 20.281], [5.437, 8.292, 14.04], [0.163, 1.155, 17.795], [6.859, 2.706, 16.264], [6.99, 1.783, 18.736], [0.881, 4.339, 15.815], [3.966, 5.816, 15.884]]}, "structure_after_r2SCAN": {"cell_angstrom": [10.5, 10.5, 30.0], "elements": "O O O O Si O O Si Si Si O O Si O O O O Si Si O O O O O Si Si O Si O O O O O Si Si Si O Si Si Si Si O O O O O O Si O O O O O O O O O O Si Si Si O O Si O O Si O O O Si O O O O O Hf O O Hf O O O O Hf O O O O O O O Hf O Hf O Hf O O Hf O O Hf Hf Hf Hf O Hf Hf O O Hf O O Hf O O O O O O Hf Hf O Hf O O O O O Hf Hf Hf O O Hf O Hf O O Hf O O O O O O Pa O Pa La Pa O La La O O O Pa O O O O La O O O O", "tags": "101101000001100010010001011001010111111110001101100101011110111010010001211112222122122111112211122211121112211212122121211121121212222212211222111111111111111111111111", "positions_angstrom": [[2.208, 5.657, 10.534], [8.428, 9.501, 7.561], [1.345, 2.582, 9.654], [8.177, 3.052, 13.365], [6.46, 1.243, 6.084], [0.473, 6.97, 13.019], [7.334, 5.438, 5.801], [0.918, 10.482, 6.598], [5.293, 10.36, 8.329], [8.407, 6.592, 6.26], [3.147, 2.494, 6.167], [8.673, 5.584, 12.758], [8.105, 9.082, 11.046], [2.041, 4.934, 6.138], [6.105, 4.55, 8.051], [6.341, 0.931, 7.677], [5.48, 0.144, 9.94], [0.314, 2.493, 8.411], [7.405, 8.448, 8.256], [3.264, 8.985, 9.548], [0.814, 1.424, 7.321], [8.409, 8.034, 5.429], [5.873, 8.886, 7.868], [4.766, 5.226, 10.273], [0.693, 5.272, 7.005], [5.795, 1.617, 10.641], [4.908, 1.668, 11.989], [3.574, 0.929, 6.212], [9.287, 2.164, 8.804], [3.483, 3.983, 12.175], [3.861, 0.274, 7.688], [8.947, -0.187, 13.776], [2.281, 0.068, 5.7], [1.692, 9.262, 9.304], [6.786, 0.821, 16.968], [8.051, 4.598, 13.888], [9.067, 8.068, 11.839], [0.985, 6.426, 9.828], [8.871, 1.452, 10.265], [9.74, 6.567, 12.067], [1.146, 1.514, 10.868], [7.872, 6.982, 7.752], [10.147, 10.115, 5.65], [5.003, 0.852, 5.414], [3.828, 6.596, 12.347], [0.933, 8.022, 10.029], [0.218, 3.897, 7.67], [3.582, 2.445, 12.606], [10.087, 1.768, 11.32], [9.927, 5.966, 6.234], [1.153, 6.205, 8.233], [6.911, 9.46, 12.064], [7.592, 0.254, 5.424], [6.125, 0.371, 14.302], [3.555, 4.084, 8.178], [7.379, 1.905, 10.745], [6.589, 4.938, 14.399], [5.116, 2.667, 9.658], [3.544, 5.365, 11.361], [6.264, 4.364, 6.419], [10.023, 3.709, 16.109], [1.263, 0.054, 10.21], [10.145, 5.926, 10.614], [4.898, 4.13, 9.092], [2.248, 1.707, 12.019], [6.743, 2.852, 5.97], [3.355, 4.049, 6.552], [9.915, 3.905, 17.698], [0.94, 9.397, 7.802], [4.732, 4.597, 5.864], [8.635, 9.6, 5.951], [7.355, 8.281, 9.855], [4.723, 8.97, 22.523], [4.635, 9.374, 19.226], [9.802, 6.68, 17.542], [2.248, 2.116, 18.578], [8.18, 1.52, 14.548], [7.492, 0.224, 24.282], [2.194, 8.968, 22.316], [0.952, 1.97, 23.905], [7.492, 7.226, 24.294], [2.335, 4.892, 17.921], [7.492, 3.719, 24.288], [5.049, 3.724, 24.331], [2.845, 9.019, 20.038], [5.048, 7.218, 24.334], [4.727, 1.972, 22.518], [7.66, -0.377, 16.209], [8.417, 0.153, 20.784], [8.739, 3.937, 20.657], [3.331, 3.618, 20.63], [5.202, 0.542, 16.967], [6.197, 1.971, 23.911], [9.97, 8.97, 22.525], [1.477, 2.425, 20.354], [9.746, 2.106, 15.728], [8.158, 2.015, 20.109], [5.05, 0.223, 24.334], [7.443, 5.479, 22.333], [6.196, 8.97, 23.914], [0.962, 6.644, 19.429], [1.432, 9.362, 18.649], [8.439, 8.028, 16.943], [0.947, 5.471, 23.907], [9.826, 5.338, 19.264], [1.199, 7.601, 17.584], [10.396, 9.011, 16.521], [3.609, 7.221, 22.802], [6.191, 5.472, 23.914], [0.867, 4.266, 20.155], [8.648, 7.915, 14.871], [8.856, 7.222, 22.816], [10.203, 1.714, 19.583], [7.442, 8.972, 22.329], [6.665, 5.149, 20.271], [4.726, 5.473, 22.514], [10.304, 3.724, 24.336], [8.527, 9.133, 18.524], [2.245, 7.224, 24.28], [7.757, 5.314, 18.685], [9.972, 5.474, 22.521], [2.684, 5.477, 19.837], [7.906, 8.672, 20.287], [3.103, 0.414, 20.681], [3.612, 3.722, 22.799], [8.968, 7.07, 20.649], [4.122, 8.786, 15.994], [2.199, 1.973, 22.316], [6.333, 3.154, 20.048], [2.245, 3.718, 24.274], [5.106, 7.518, 18.526], [3.614, 0.221, 22.8], [8.86, 3.723, 22.814], [10.305, 0.222, 24.334], [9.974, 1.974, 22.522], [0.95, 8.968, 23.906], [8.93, 4.634, 15.316], [8.862, 0.222, 22.811], [2.245, 0.219, 24.27], [3.478, 7.207, 20.728], [7.154, 9.166, 14.12], [2.196, 5.477, 22.321], [10.303, 7.219, 24.338], [7.447, 1.977, 22.327], [8.806, 10.324, 10.29], [1.485, -0.335, 14.509], [3.115, 7.379, 18.249], [0.18, 8.744, 14.361], [4.666, 3.204, 17.328], [3.888, 0.2, 15.124], [4.629, 1.654, 19.235], [2.874, 3.567, 16.489], [3.671, 2.29, 14.198], [4.605, 8.689, 11.45], [6.427, 4.676, 16.675], [1.77, 7.411, 15.526], [2.553, 1.23, 16.302], [4.954, 5.525, 19.127], [3.86, 7.186, 14.648], [3.629, 9.162, 13.438], [6.518, 7.294, 17.065], [6.381, 7.411, 20.094], [5.789, 7.745, 13.929], [0.443, 0.716, 17.554], [7.092, 2.197, 16.116], [7.224, 1.17, 18.495], [1.024, 3.985, 15.554], [4.112, 5.393, 15.691]]}, "run_times": ["melt and quench of 2 cells with the learned potential PET-MAD, 64 runs (168 atoms): 1,933 to 6,230 s each on 4 vCPUs (AMD EPYC, Intel Xeon).", "r²SCAN relaxation, 128 runs (168 atoms): 371 to 2,107 s each on 16 vCPUs (AMD EPYC, Intel Xeon).", "HSE06 single point, 4 runs (168 atoms): 621 to 896 s each on 16 vCPUs (AMD EPYC, Intel Xeon)."]}